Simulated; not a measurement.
{"material": "amorphous Ga₀.₇Zr₀.₃O₁.₄₁N₀.₁₆ on GaN", "family": "amorphous insulators on GaN and silicon carbide", "design": {"channel": "GaN", "host": "Ga", "guest": "Zr", "share": 0.3, "nitrogen": 0.1}, "what": "one cell of amorphous Ga₀.₇Zr₀.₃O₁.₄₁N₀.₁₆", "formula": "Ga31Zr13N7O62", "method": "Quenched from the melt with the learned potential PET-MAD, which also gave the vibrations, and relaxed with its cell in r²SCAN (our DFT code). The gap with vibrations is from one snapshot, so its difference from the gap at rest is noisy. A gap is at Γ. It passes over one filled level for every 20 anions, and up to as many empty ones that are spread over fewer than ten atoms. The optical permittivity is from r²SCAN in VASP.", "check_against_measurements": {"summary": "Barriers for holes were compared with 18 photoemission values from three groups, mostly of simple oxides on GaN. A change of insulator within one group's values was 0.63 eV off, against 1.03 eV for predicting no change, but among the metal oxides alone it was hardly better than predicting no change. Barriers for electrons failed the same check (1.6 eV off, no better than no change), and oxynitrides, the interface's own dipole and the other properties are unchecked.", "properties": {"barrier for holes": {"bar": "missed, with an error in a change of 0.63 eV, where 0.5 was allowed and predicting no change gives 1.03", "least_change_taken_as_resolved": "0.65 eV"}}, "failed": {"barrier for electrons": "an error in a change of 1.63 eV, against a bar of 0.50 and 1.60 for predicting no change"}}, "known_limit": "Against 12 measured cases on GaN and SiC, ten of this method's conduction edges were within about 0.8 eV, as often high as low. MgO's was about 3 eV too low, and that of an oxide of Al and Ti 1.5 eV too high. So a change in the barrier for electrons between insulators was no better than predicting none.", "caveats": ["By our own rule, a cell is partly crystallised if its cations' strongest Bragg peak is over half a perfect crystal's. Glassy ones have 0.15 to 0.4 of it, and some lie between.", "The hybrid's gaps of these glasses can miss those of real films by about 2 eV either way. Silica's is 9.9 eV against a measured 8.9 (Afanas'ev and Stesmans, 2000), and MgO's barriers on GaN are 2.3 eV for holes and 0.1 for electrons, against a measured 1.2 and 2.8 (Supardan and colleagues, 2019)."], "quench_ps": 14.7, "partly_crystallised": false, "density_g_cm3": 4.778, "optical_permittivity_zz": 3.67, "gap_ev": {"r2scan": 3.345, "hse06": 4.335, "dielectric_dependent_pbe0": 5.272, "dielectric_dependent_pbe0_with_vibrations": 5.048}, "cations": {"Ga": {"anions_around": 4.387, "median_bond_angstrom": 1.89}, "Zr": {"anions_around": 5.846, "median_bond_angstrom": 2.103}}, "largest_force_left_ev_angstrom": 0.038, "structure_from_learned_potential": {"lattice_angstrom": [[11.579, 0.0, 0.0], [0.0, 11.579, 0.0], [0.0, 0.0, 11.579]], "sites_fractional": [["O", 0.6623, 0.1055, 0.8089], ["O", 0.0334, 0.5649, 0.6281], ["O", 0.7497, 0.2923, 0.4722], ["Ga", 0.6624, 0.9499, 0.4488], ["O", 0.2275, 0.6095, 0.4359], ["Zr", 0.3295, 0.4501, 0.2065], ["Ga", 0.132, 0.6776, 0.5621], ["O", 0.4232, 0.467, 0.6573], ["Zr", 0.9862, 0.2109, 0.7876], ["Zr", 0.2447, 0.286, 0.4178], ["O", 0.6258, 0.6518, 0.6795], ["O", 0.345, 0.4225, 0.0301], ["N", 0.7836, 0.5503, 0.0782], ["O", 0.2678, 0.9456, 0.8599], ["O", 0.2224, 0.3936, 0.5536], ["Zr", 0.3676, 0.5336, 0.5037], ["Ga", 0.1899, 0.4145, 0.9618], ["Zr", 0.7886, 0.275, 0.3003], ["O", 0.9343, 0.1195, 0.9425], ["Ga", 0.5512, 0.9919, 0.8011], ["O", 0.2563, 0.6052, 0.6421], ["Ga", 0.7757, 0.8361, 0.6807], ["Ga", 0.8833, 0.5853, 0.6809], ["Ga", 0.3757, 0.9424, 0.983], ["O", 0.1685, 0.4515, 0.2828], ["O", 0.5405, 0.194, 0.6017], ["O", 0.4097, 0.2925, 0.8147], ["O", 0.3484, 0.8417, 0.0985], ["Ga", 0.3509, 0.5708, 0.7701], ["O", 0.0172, 0.0121, 0.4571], ["N", 0.5061, 0.9533, 0.4794], ["O", 0.9035, 0.9395, 0.6915], ["Ga", 0.9751, 0.8136, 0.0803], ["O", 0.3342, 0.7927, 0.3067], ["N", 0.6554, 0.3622, 0.688], ["O", 0.3778, 0.4094, 0.3783], ["Zr", 0.0292, 0.0899, 0.2789], ["O", 0.0874, 0.2362, 0.3678], ["Ga", 0.8025, 0.9612, 0.1966], ["N", 0.1977, 0.0302, 0.0664], ["O", 0.9089, 0.3808, 0.2681], ["Ga", 0.4161, 0.7178, 0.1856], ["N", 0.869, 0.7262, 0.7628], ["O", 0.7764, 0.2553, 0.1049], ["O", 0.2097, 0.2548, 0.9581], ["Ga", 0.718, 0.3993, 0.8309], ["Ga", 0.0739, 0.0293, 0.9601], ["Ga", 0.44, 0.0777, 0.552], ["Ga", 0.8254, 0.6455, 0.9176], ["N", 0.5164, 0.8873, 0.921], ["O", 0.5757, 0.4924, 0.4707], ["O", 0.8152, 0.802, 0.133], ["Ga", 0.7228, 0.6772, 0.1758], ["O", 0.1087, 0.7911, 0.1693], ["Ga", 0.9937, 0.8297, 0.7813], ["Ga", 0.4693, 0.4036, 0.9307], ["O", 0.6892, 0.6333, 0.3269], ["O", 0.6947, 0.9314, 0.3002], ["O", 0.9899, 0.6044, 0.2405], ["Zr", 0.6464, 0.6693, 0.5089], ["O", 0.2743, 0.8882, 0.5334], ["O", 0.468, 0.6916, 0.4866], ["O", 0.6482, 0.3794, 0.2397], ["O", 0.7472, 0.0513, 0.5422], ["Ga", 0.1413, 0.9099, 0.4444], ["Ga", 0.5908, 0.5066, 0.3118], ["O", 0.9585, 0.9688, 0.1578], ["O", 0.9662, 0.6708, 0.9943], ["O", 0.9056, 0.1751, 0.6384], ["O", 0.0622, 0.2113, 0.1521], ["O", 0.3873, 0.739, 0.7637], ["Zr", 0.7204, 0.1901, 0.6589], ["O", 0.316, 0.1587, 0.5004], ["Ga", 0.702, 0.4229, 0.546], ["O", 0.8291, 0.5113, 0.8199], ["Zr", 0.3027, 0.1445, 0.848], ["O", 0.8135, 0.2614, 0.8245], ["O", 0.1215, 0.0996, 0.8107], ["Zr", 0.5591, 0.7213, 0.8192], ["O", 0.0121, 0.8854, 0.9305], ["O", 0.1251, 0.8022, 0.6934], ["O", 0.7186, 0.0009, 0.0532], ["Zr", 0.7645, 0.1537, 0.9684], ["Ga", 0.4058, 0.8381, 0.4383], ["O", 0.7911, 0.5545, 0.5531], ["O", 0.6299, 0.8723, 0.727], ["Ga", 0.148, 0.4593, 0.6801], ["O", 0.2203, 0.4966, 0.8298], ["Ga", 0.2203, 0.9046, 0.174], ["O", 0.0782, 0.7655, 0.4379], ["O", 0.7401, 0.8155, 0.5225], ["O", 0.691, 0.7325, 0.9345], ["O", 0.2757, 0.6163, 0.1692], ["O", 0.4736, 0.5607, 0.2237], ["Ga", 0.9068, 0.0332, 0.5625], ["Ga", 0.7047, 0.4072, 0.0865], ["Ga", 0.6346, 0.8595, 0.0306], ["Ga", 0.0571, 0.355, 0.2236], ["O", 0.475, 0.5592, 0.8723], ["Ga", 0.9497, 0.5479, 0.101], ["O", 0.409, 0.0292, 0.7139], ["N", 0.6223, 0.3589, 0.956], ["Zr", 0.289, 0.8673, 0.713], ["O", 0.8548, 0.116, 0.2944], ["O", 0.5772, 0.7545, 0.1413], ["O", 0.2932, 0.2673, 0.2194], ["Zr", 0.1433, 0.6523, 0.284], ["Ga", 0.2189, 0.1844, 0.1078], ["O", 0.0621, 0.3531, 0.7618], ["O", 0.0661, 0.4374, 0.0636], ["Ga", 0.4949, 0.3276, 0.683], ["O", 0.1775, 0.9851, 0.3083], ["O", 0.4103, 0.1004, 0.9642]]}, "structure_after_r2scan": {"lattice_angstrom": [[11.385, 0.082, 0.092], [0.082, 11.72, -0.033], [0.092, -0.033, 11.558]], "sites_fractional": [["O", 0.6641, 0.1061, 0.8161], ["O", 0.0326, 0.5635, 0.6283], ["O", 0.7506, 0.2916, 0.4682], ["Ga", 0.6621, 0.9503, 0.4528], ["O", 0.2277, 0.6124, 0.4355], ["Zr", 0.3281, 0.4499, 0.2083], ["Ga", 0.1292, 0.6794, 0.5644], ["O", 0.431, 0.4799, 0.6569], ["Zr", 0.9948, 0.2075, 0.7882], ["Zr", 0.2438, 0.2884, 0.4172], ["O", 0.629, 0.6631, 0.6799], ["O", 0.3424, 0.4276, 0.0313], ["N", 0.7826, 0.5501, 0.076], ["O", 0.2419, 0.9169, 0.8678], ["O", 0.2272, 0.3947, 0.5554], ["Zr", 0.3693, 0.5361, 0.5017], ["Ga", 0.19, 0.4131, 0.9605], ["Zr", 0.7829, 0.2723, 0.2963], ["O", 0.951, 0.1103, 0.9366], ["Ga", 0.5428, 0.0009, 0.8153], ["O", 0.2544, 0.604, 0.641], ["Ga", 0.7696, 0.8356, 0.6842], ["Ga", 0.8805, 0.5865, 0.682], ["Ga", 0.3574, 0.9419, 0.9837], ["O", 0.164, 0.4466, 0.288], ["O", 0.5364, 0.1959, 0.6121], ["O", 0.4112, 0.3145, 0.8128], ["O", 0.3404, 0.8196, 0.0847], ["Ga", 0.3482, 0.5809, 0.7696], ["O", 0.0114, 0.0095, 0.4574], ["N", 0.5031, 0.9563, 0.4818], ["O", 0.8995, 0.9373, 0.6959], ["Ga", 0.9783, 0.8119, 0.0805], ["O", 0.3376, 0.8035, 0.3004], ["N", 0.664, 0.3626, 0.6863], ["O", 0.3798, 0.41, 0.3776], ["Zr", 0.0269, 0.0871, 0.2811], ["O", 0.0859, 0.2349, 0.3686], ["Ga", 0.803, 0.9568, 0.1981], ["N", 0.22, 0.022, 0.0682], ["O", 0.9048, 0.3747, 0.2614], ["Ga", 0.4146, 0.7135, 0.1818], ["N", 0.8652, 0.7256, 0.7639], ["O", 0.7748, 0.2525, 0.097], ["O", 0.2158, 0.2536, 0.9596], ["Ga", 0.7236, 0.3985, 0.8319], ["Ga", 0.1067, 0.0097, 0.9427], ["Ga", 0.4379, 0.0809, 0.555], ["Ga", 0.8242, 0.6445, 0.9196], ["N", 0.5072, 0.8903, 0.9269], ["O", 0.5777, 0.4938, 0.4701], ["O", 0.8197, 0.7998, 0.1387], ["Ga", 0.725, 0.6772, 0.1752], ["O", 0.1068, 0.7868, 0.1759], ["Ga", 0.9908, 0.8255, 0.7826], ["Ga", 0.4697, 0.4234, 0.9314], ["O", 0.6913, 0.633, 0.3263], ["O", 0.6914, 0.9333, 0.3025], ["O", 0.9789, 0.5998, 0.2435], ["Zr", 0.6494, 0.6707, 0.5075], ["O", 0.2683, 0.8854, 0.5298], ["O", 0.4691, 0.6942, 0.4799], ["O", 0.6448, 0.3798, 0.2367], ["O", 0.743, 0.0535, 0.5464], ["Ga", 0.1342, 0.9043, 0.442], ["Ga", 0.5927, 0.5086, 0.3106], ["O", 0.9617, 0.967, 0.161], ["O", 0.968, 0.6689, 0.9953], ["O", 0.908, 0.1713, 0.6426], ["O", 0.0673, 0.2031, 0.1527], ["O", 0.3869, 0.7451, 0.7518], ["Zr", 0.7199, 0.1882, 0.6663], ["O", 0.3143, 0.1622, 0.5009], ["Ga", 0.7076, 0.4225, 0.5424], ["O", 0.8331, 0.5111, 0.82], ["Zr", 0.3129, 0.1706, 0.8306], ["O", 0.8191, 0.2597, 0.8315], ["O", 0.1413, 0.1013, 0.7999], ["Zr", 0.5557, 0.7311, 0.8207], ["O", 0.0117, 0.8826, 0.9309], ["O", 0.1218, 0.8011, 0.6882], ["O", 0.72, 0.9953, 0.0538], ["Zr", 0.7798, 0.1415, 0.9692], ["Ga", 0.4055, 0.8411, 0.4373], ["O", 0.7924, 0.5546, 0.5521], ["O", 0.6233, 0.8817, 0.7321], ["Ga", 0.1492, 0.4613, 0.6821], ["O", 0.2197, 0.4999, 0.8313], ["Ga", 0.2283, 0.8918, 0.1826], ["O", 0.0695, 0.7627, 0.4393], ["O", 0.739, 0.8175, 0.5237], ["O", 0.6893, 0.7368, 0.9361], ["O", 0.2704, 0.6129, 0.179], ["O", 0.4741, 0.5608, 0.2212], ["Ga", 0.9039, 0.0301, 0.5685], ["Ga", 0.7051, 0.4069, 0.0846], ["Ga", 0.6276, 0.8607, 0.034], ["Ga", 0.058, 0.3471, 0.2248], ["O", 0.469, 0.575, 0.8756], ["Ga", 0.9497, 0.5457, 0.1006], ["O", 0.397, 0.0294, 0.715], ["N", 0.6198, 0.3731, 0.9543], ["Zr", 0.286, 0.8737, 0.7105], ["O", 0.8501, 0.1149, 0.2927], ["O", 0.5776, 0.7558, 0.1454], ["O", 0.295, 0.2674, 0.2182], ["Zr", 0.1315, 0.6485, 0.2881], ["Ga", 0.2258, 0.1789, 0.1071], ["O", 0.0737, 0.3474, 0.7638], ["O", 0.066, 0.4326, 0.0658], ["Ga", 0.5002, 0.3401, 0.6794], ["O", 0.1738, 0.9811, 0.3082], ["O", 0.4145, 0.0983, 0.9344]]}, "run_times": ["r²SCAN and HSE06 on the channel's crystal in our DFT code (4 atoms): 11 s on 16 vCPUs (Intel Xeon).", "melt, quench and vibrations of the glass with PET-MAD, 6 runs (113 atoms): 1,336 to 2,490 s each on 4 vCPUs (AMD EPYC, Intel Xeon).", "r²SCAN relaxation of the glass in our DFT code, 6 runs (113 atoms): 384 to 1,225 s each on 16 vCPUs (Intel Xeon).", "levels of the glass in our DFT code, once with HSE06 and twice with dielectric-dependent PBE0, 6 runs (113 atoms): 429 to 1,126 s each on 16 vCPUs (Intel Xeon).", "melt and quench of the insulator on the channel with PET-MAD, 10 runs (295 atoms): 810 to 1,778 s each on 16 vCPUs (AMD EPYC, Intel Xeon).", "r²SCAN relaxation of the stack in our DFT code, 10 runs (385 atoms): 361 to 1,089 s each on 16 vCPUs (Intel Xeon)."]}